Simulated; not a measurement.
{"formula": "CaAgAsO4", "space_group": "Cmcm", "property": "band gap under pressure", "method": {"name": "r²SCAN, from cells of slightly less and more volume with the shape and atoms relaxed, at 0 K", "program": "dft", "known_error": "In our tests of r²SCAN on nine mostly stiff crystals without moments, the gap's dE/d ln V was on average 1.0 eV from the measured one and its dE/dP 7 meV per GPa, though a soft crystal's error per GPa can be many times that."}, "notes": ["The remaining notes are on the crystal's structure and ground state.", "r²SCAN puts Cu's and Ag's filled d levels too high, so such a compound's gap is typically 0.8 to 1.5 eV too narrow, and can close."], "caution": "Some of these results are doubtful; see the notes after them.", "structure": {"cell": {"a": 5.834, "b": 9.414, "c": 7.067}, "sites": [["Ag", "4c", 0, 0.3139, 0.25], ["Ca", "4a", 0, 0, 0], ["As", "4c", 0, 0.6531, 0.25], ["O", "8f", 0, 0.2415, 0.5581], ["O", "8g", 0.2337, 0.5437, 0.25]], "relaxed_in": "r²SCAN", "starting_structure": "a calculated one from the Materials Project"}, "values": {"gap_slope_with_pressure_meV_per_GPa": 3.6, "gap_slope_with_log_volume_eV": -0.34, "least_direct_gap_slope_with_log_volume_eV": -1.19, "hydrostatic_bulk_modulus_GPa": 95.4}, "ground_state": {"method": "r²SCAN", "program": "dft", "energy_above_hull_meV_per_atom": 0, "band_gap_eV": 1.91, "magnetic_order": "none"}, "notes_on_the_results": {"notes": ["With 2% less and more volume (steps of 0.02 in ln V), and the shape and atoms relaxed, the pressure changes by +2.00 and −1.81 GPa, which is a bulk modulus of 95.4 GPa. Each 1% of volume changes a by 0.44%, b by 0.29% and c by 0.27%.", "The r²SCAN gap changes by +7 meV when squeezed and by −7 meV when stretched, so dE/d ln V is −0.34 eV and dE/dP is 3.6 meV per GPa.", "The least direct gap changes by +25 meV when squeezed and by −22 meV when stretched, so its dE/d ln V is −1.19 eV and its dE/dP is 12.4 meV per GPa.", "A slope of under 1 eV in the volume is within the method's error, so even its sign is unsure."]}, "run_times": {"this_property": ["r²SCAN relaxation in a fixed cell, 8 runs (14 atoms, 192 k-points): from 10 s (3 steps) to 16 s (4 steps) on 16 vCPUs (AMD EPYC), summing to 1.7 min.", "r²SCAN single point with band energies, 3 runs (14 atoms, 48 k-points, bands at 39 k-points): 13 to 16 s each on 4 vCPUs (AMD EPYC), summing to 44 s.", "Together these used 30 vCPU-minutes."]}}